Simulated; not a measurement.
{"formula": "CrTa4S8", "space_group": "P6_3/mmc", "property": "electric field gradients and quadrupole couplings", "method": {"name": "r²SCAN", "program": "dft", "known_error": "In our tests on 74 crystals, none a known magnet or with a U, 83 quadrupole couplings lay typically 10% from the measured ones, but small ones can be far off, and in four salts with nearly degenerate d orbitals Fe's Mössbauer splittings were mostly 1.6 to 3 times too large."}, "notes": ["The gradients are for atoms at rest. Vzz is the tensor's principal value of largest size. A coupling is the size of eQVzz/h, for the isotope's tabulated quadrupole moment Q (Stone, IAEA, INDC(NDS)-0833, 2021). A site's number counts its element's sites in the structure's order.", "Spin–orbit coupling is left out, which can move the gradients at and beside Ta. In our tests it moved some heavy elements' by next to nothing, and Bi's in Bi₂Se₃ by over half.", "The remaining notes are on the crystal's structure and ground state.", "Without a U, r²SCAN can turn an insulating sulfide or selenide with moments into a metal, as r²SCAN did GaV₄S₈ in our tests, though most such metals had no gap in HSE06 either.", "r²SCAN can give a metal moments that are too large, or that the real one lacks, and can choose the wrong order."], "caution": "Some of these results are doubtful; see the notes after them.", "values": {"sites": {"Cr": {"Vzz_1e21_V_per_m2": -1.58, "asymmetry": 0.13, "isotope": "53Cr", "quadrupole_coupling_size_MHz": 5.72, "highest_NQR_line_MHz": 2.87}, "Ta1": {"Vzz_1e21_V_per_m2": -8.85, "asymmetry": 0.09, "isotope": "181Ta", "quadrupole_coupling_size_MHz": 678, "highest_NQR_line_MHz": 145}, "Ta2": {"Vzz_1e21_V_per_m2": -7.79, "asymmetry": 0.4, "isotope": "181Ta", "quadrupole_coupling_size_MHz": 597, "highest_NQR_line_MHz": 126}, "S1": {"Vzz_1e21_V_per_m2": -2.73, "asymmetry": 0.05, "Vzz_axis": "along c", "isotope": "33S", "quadrupole_coupling_size_MHz": 4.58, "highest_NQR_line_MHz": 2.29}, "S2": {"Vzz_1e21_V_per_m2": 3.63, "asymmetry": 0.37, "Vzz_axis": "towards a neighbouring Cr", "isotope": "33S", "quadrupole_coupling_size_MHz": 6.09, "highest_NQR_line_MHz": 3.12}}}, "structure": {"cell": {"a": 6.644, "c": 12.163}, "sites": [["Cr", "2a", 0, 0, 0], ["Ta", "2b", 0, 0, 0.25], ["Ta", "6h", 0.4936, 0.9872, 0.25], ["S", "4f", "1/3", "2/3", 0.1186], ["S", "12k", 0.1668, 0.3336, 0.6221]], "relaxed_in": "r²SCAN", "starting_structure": "a guess, made by putting other elements into another crystal's structure, and relaxing or resizing it with learned potentials"}, "ground_state": {"method": "r²SCAN", "program": "dft", "energy_above_hull_meV_per_atom": 0, "magnetic_order": "antiferromagnetic"}, "notes_on_the_results": {"notes": ["By Löwdin's projections, S1's p orbital along the axis of Vzz holds 1.54 electrons, and the two across it 1.45 each on average; S2's p orbital along the axis of Vzz holds 1.48 electrons, and the two across it 1.52 each on average. These counts move charge from anions to cations, so they compare only between sites with like neighbours, and to about 0.03 electron. In our tests an imbalance of under 0.2 electron followed the gradient poorly.", "At Cr, Ta1 and Ta2, a coarser mesh of k-points may change the gradient by up to a quarter, or by 0.04 × 10²¹ V/m² where it is small.", "The gradients are those of the magnetic state, whose order, uneven filling of the orbitals or slight distortion can give a site a gradient or an asymmetry that the structure's symmetry forbids. Where it makes a site's atoms differ, the largest is given. Vzz runs from −7.79 to −7.43 at Ta2. An NQR line leaves out the hyperfine field of that order, which would split it."]}, "run_times": {"this_property": ["r²SCAN single point with electric field gradients, 2 runs (52 atoms, spin-polarised): 57 s (60 k-points) and 73 s (108 k-points) on 16 vCPUs (AMD EPYC).", "r²SCAN single point (52 atoms, 128 k-points, spin-polarised): 2.8 min on 16 vCPUs (AMD EPYC).", "Together these used 79 vCPU-minutes."]}}